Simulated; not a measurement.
{"formula": "Pb4V2O4(Se2O5)(SeO3)4", "space_group": "Fdd2", "property": "a calculation that gave no result", "of": "the paramagnet's gap, local moments and mass enhancement, from its d electrons' repulsion", "method": {"name": "DFT+DMFT, starting from the crystal as relaxed in r²SCAN", "program": "Quantum ESPRESSO 7.5", "settings": {"double_counting": "following", "bands": "pbesol", "kelvin": 600, "anion_u": true}, "in_general": "Dynamical mean-field theory solves open d shells' density–density repulsion by quantum Monte Carlo, without magnetic order, spin–orbit coupling or correlations between atoms. It starts from DFT, with a fixed U lowering anions' p levels. U is from linear response (±0.5 eV), and J 70% of the atom's. Gaps are mostly within 1 eV of measurement (Fe₂O₃'s is nearly doubled), γ within about threefold. Some Mott insulators stay metallic. This calculation starts from PBEsol's bands. In our tests its gaps on r²SCAN's and PBEsol's bands differed by up to about 0.8 eV, either way. On r²SCAN's its γ was lower in 9 of 10 metals, typically by 15%, and so further below measurement in 8. On r²SCAN's bands over a third of the high-spin oxides of Mn, Fe and Co didn't settle, and so got no values. On PBEsol's, the fluoride MnF₂'s gap is 2 to 4 eV too narrow. Quantum ESPRESSO gives the bands and U. TRIQS gives the orbitals and lattice sums, and w2dynamics the Monte Carlo, which TRIQS repeats. Our own scripts run the loop, fit the self-energy, and derive gaps, masses and γ."}, "notes": ["Its times may leave out other runs that it had begun."], "structure": {"cell": {"a": 12.318, "b": 25.007, "c": 13.1}, "sites": [["Pb", "16b", 0.1047, 0.2106, 0], ["Pb", "16b", 0.1172, 0.1306, 0.7175], ["V", "16b", 0.11, 0.1324, 0.2564], ["Se", "16b", 0.0972, 0.0599, 0.9587], ["Se", "16b", 0.1075, 0.4495, 0.7252], ["Se", "16b", 0.1188, 0.0292, 0.5074], ["O", "8a", 0, 0, 0.4443], ["O", "16b", 0.0146, 0.4268, 0.5337], ["O", "16b", 0.0281, 0.404, 0.7908], ["O", "16b", 0.0458, 0.208, 0.5627], ["O", "16b", 0.046, 0.0582, 0.8387], ["O", "16b", 0.0598, 0.0564, 0.6112], ["O", "16b", 0.0636, 0.1671, 0.1602], ["O", "16b", 0.0692, 0.2251, 0.8038], ["O", "16b", 0.0723, 0.1563, 0.3949], ["O", "16b", 0.0737, 0.3296, 0.4644], ["O", "16b", 0.0858, 0.3698, 0.205]], "relaxed_in": "r²SCAN", "starting_structure": "a measured one from the Crystallography Open Database"}, "notes_on_the_results": {"notes": ["In PBEsol without spin, the d shell of V has under 0.25 states in the nearest 1.5 eV of the filled bands or of the empty ones. That is this method's cut-off, so it finds no open shell to correlate."]}, "run_times": {"this_calculation": ["Quantum ESPRESSO, PBEsol ground state with its orbital projections (66 atoms): 7.5 min on 16 vCPUs (Intel Xeon)."]}}